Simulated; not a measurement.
{"title": "On bare wurtzite ZnO(10-10), Hacac hands one acac to one Zn atom, while the rest of it bonds to an O atom", "sort": "barrier of a ligand's transfer to an oxide", "process": "A model of a step in thermal atomic layer etching. Materials and reagents are varied systematically, so this pair needn't be a known or workable etch.", "equation": "O* + Hacac → O–H* + acac*", "notation": "A star marks what is bound to the surface. Each gas is the one written molecule, though some would condense or form dimers, as those of Al and Ga do strongly. acac is acetylacetonate.", "surface": "bare wurtzite ZnO(10-10). The reacting atom is one of the top Zn atoms, chosen for its low coordination. It starts with 3 O as neighbours. Only paths that hand the ligand to that atom were searched.", "series": [{"series": "On oxides, Hacac hands one acac to a metal atom, while the rest of it bonds to an O atom", "what_changes": "the surface", "here": "bare wurtzite ZnO(10-10)"}, {"series": "On bare wurtzite ZnO(10-10), HL hands one L to one Zn atom, while the rest of it bonds to an O atom", "what_changes": "the ligand L", "here": "acac"}], "method": {"slab": "The slab was cut from the bulk crystal, with 4 bilayers, of which the lowest 2 are held. Its back is bare and relaxed. For this record DFT relaxed all but the 64 held atoms of the slab's 128 (Zn₆₄O₆₄), in a periodic cell of 12.23 by 12.23 Å at 116° (1.34 nm²) that is 27.5 Å high.", "dft": "Plane-wave PAW DFT, with a cutoff of 540 eV (around which the plane waves fade out), the Γ point alone, Gaussian smearing of 0.02 eV and a dipole correction. Each gas is one molecule in a box, at the same cutoff. Structures were converged on r²SCAN+rVV10's own forces, to 0.03 eV/Å unless a doubt says otherwise, by our optimiser, in which a learned potential only chooses the next point. Each energy is then a single point with a search for lower electronic states, magnetic ones included. The values in HSE06-D3(BJ), rev-vdW-DF2, RPBE and ωB97M-V are such single points on r²SCAN+rVV10's structures, and not those methods' own minima or saddles. RPBE has no dispersion term, so can put a state that dispersion binds, as it does a large adsorbed molecule, far too high.", "search": "Paths were searched with the potential PET-MAD (PET-MAD-S 1.6, learned from r²SCAN without spin), with D3(BJ) added. From 16 choices of reacting atoms it relaxed 224 poses with the bonds half made, tried to climb from 36 of them to saddles, and drove the bonds from 20 other starts, and found 21 paths, repeats included. The choices were of these sorts: H goes to a bridging O of the same Zn atom; H goes to a bridging O that isn't bonded to that Zn atom. One of the lowest paths was then tried in DFT. A lower path, or another reaction altogether, may exist. Any barrier between the gas and the path's start wasn't searched for in DFT."}, "known_errors": ["This sort of step hasn't been checked against measurements on surfaces.", "A search with twice the effort and another seed led DFT to a highest saddle or a product over 0.1 eV lower in 8 of 28 repeated cases (by up to 1.19 eV), and to another sort of outcome in 3. On bare oxides alone, it found a lower one in 4 of 7. A finer k-mesh changed 14 cases' energies by 0.003 eV on average (0.4% of their mean size), and by at most 0.01.", "Molecules and crystals passed our check of the changes between like cases, against measured or tabulated enthalpies, which include the vibrations that these energies lack. r²SCAN+rVV10's mean errors, with their shares of the enthalpies' mean size, were 0.17 eV (5%) for 19 sublimations of halides, 0.10 eV (9%) for 13 gaseous dimers and adducts, 0.31 eV (33%) for 9 gas reactions that each exchange two to four F for Cl (half of it from InF₃ alone) and 0.33 eV (35%) for 4 reactions that form gaseous acetylacetonates. In the first two groups its values mostly lie above the enthalpies. On r²SCAN+rVV10's structures the four shares were 4, 8, 50 and 52% in HSE06-D3(BJ); 11, 10, 39 and 46% in rev-vdW-DF2; 43, 42, 41 and 53% in RPBE; 4, 5, 35 and 24% in ωB97M-V.", "Energies are electronic ones, extrapolated to no smearing, with no zero-point, thermal or entropy terms and no spin–orbit coupling. They hold for this slab and coverage, and the slab's size wasn't varied for this case."], "reacting_bonds": {"site_and_mechanism": "H goes to a bridging O of the same Zn atom", "bonds_to_form": ["O130–Zn115", "H129–O123"], "bonds_to_break": ["H129–O136"], "bonds_free_to_break_or_stay": ["O123–Zn115"]}, "outcome": "No barrier was found along this path. DFT followed it downhill to the reacted state. It starts 0.33 eV below the reactants apart, with the gas's nearest atom 2.7 Å from one of the surface's. The gas can also stay whole, as the adsorbed complex, and the barrier from that is unknown.", "values": [{"quantity": "barrier from the path's start to its end", "definition": "No saddle was found, in r²SCAN+rVV10. The other methods didn't test that.", "eV": {"r²SCAN+rVV10": 0.0}}, {"quantity": "adsorption energy", "definition": "The energy of the adsorbed complex less that of the reactants apart. It's negative where the gas binds, before it reacts. Only places near the reacting sites were searched.", "eV": {"r²SCAN+rVV10": -1.56, "HSE06-D3(BJ)": -1.43, "rev-vdW-DF2": -1.24, "RPBE": -0.03, "ωB97M-V": -1.53}, "agreement": "The slab's 4 methods with dispersion agree on the sign, and span 0.32 eV, or 21% of r²SCAN+rVV10's value."}, {"quantity": "reaction energy", "definition": "The energy of the path's end less that of the reactants apart. It's negative where the step releases energy. The product is the minimum in which this path ends, and may not be the lowest.", "eV": {"r²SCAN+rVV10": -2.01, "HSE06-D3(BJ)": -2.0, "rev-vdW-DF2": -1.66, "RPBE": -0.54, "ωB97M-V": -2.13}, "agreement": "The slab's 4 methods with dispersion agree on the sign, and span 0.47 eV, or 23% of r²SCAN+rVV10's value. RPBE, without dispersion, has the same sign as r²SCAN+rVV10."}, {"quantity": "reaction energy once the surface has settled", "definition": "The same equation's energy, with the surface after in the lowest form that a separate search found for the ligand on that atom. It was relaxed by DFT, at a cutoff of 570 eV throughout, and no path to it was calculated. This record's doubts don't cover that form. The surface's own O may have changed sites or bonds in it.", "eV": {"r²SCAN+rVV10": -2.41, "rev-vdW-DF2": -2.06, "RPBE": -1.08, "HSE06-D3(BJ)": -2.34, "ωB97M-V": -2.51}, "agreement": "The slab's 4 methods with dispersion agree on the sign, and span 0.45 eV, or 19% of r²SCAN+rVV10's value. RPBE, without dispersion, has the same sign as r²SCAN+rVV10."}], "states": {"about": "All of these are r²SCAN+rVV10's, unless a key names another method. An atom's number is its place in the cell, and a bonded neighbour is any atom within about 1.3 times the sum of the covalent radii, which at a saddle can be a mere contact. Energies count from the surface before the step, with any arriving gas far away. Stiff vibrations are the harmonic ones above 1300 cm⁻¹, of the atoms around the reacting bonds alone. A slab's gap and edges are those of the whole thin slab at its k-points, surface states and underside included, so they aren't the material's own. Where a molecule has no bound empty level, its LUMO is a state of its box. The dipole is the whole cell's, and is positive where its positive end is on top.", "in_order": [{"state": "the surface before the step", "is": "a minimum", "lengths_Å": {"O123–Zn115": 1.84}, "bonded_neighbours_Å": {"Zn115": "O123 1.84, O107 1.91, O110 1.91", "O123": "Zn115 1.84, Zn99 1.91, Zn102 1.91"}, "bader_charges_e": {"Zn115": 1.25, "O123": -1.24}, "gap_eV": {"r²SCAN+rVV10": 1.26, "HSE06-D3(BJ)": 2.55}, "band_edges_from_the_vacuum_eV": {"r²SCAN+rVV10": {"highest_filled": -5.9, "lowest_empty": -4.64}, "HSE06-D3(BJ)": {"highest_filled": -6.71, "lowest_empty": -4.16}}, "dipole_e_Å": -0.02}, {"state": "the arriving gas", "is": "a molecule of C₅H₈O₂", "lengths_Å": {"H129–O136": 1.03}, "stiff_vibrations_per_cm": [1336, 1555, 1634, 2607], "bonded_neighbours_Å": {"H129": "O136 1.03", "O130": "C131 1.25", "O136": "H129 1.03, C134 1.31"}, "bader_charges_e": {"H129": 0.64, "O130": -1.2, "O136": -1.2}, "homo_lumo_gap_eV": {"r²SCAN+rVV10": 4.08, "HSE06-D3(BJ)": 4.96}}, {"state": "the adsorbed complex", "is": "a minimum off the path, the lowest that was found with the gas whole, which may lie at another site", "energy_eV": -1.56, "lengths_Å": {"H129–O136": 1.03, "O130–Zn116": 2.08, "O136–Zn115": 2.26}, "stiff_vibrations_per_cm": [1477, 1626, 2545], "bonded_neighbours_Å": {"Zn115": "O123 1.87, O110 1.93, O107 1.94, O136 2.26", "Zn116": "O124 1.87, O108 1.95, O107 1.97, O130 2.08", "H129": "O136 1.03", "O130": "C131 1.28, Zn116 2.08", "O136": "H129 1.03, C134 1.33, Zn115 2.26"}, "bader_charges_e": {"Zn115": 1.29, "Zn116": 1.31, "H129": 0.64, "O130": -1.24, "O136": -1.21, "sum over the atoms from the gas": 0.04}, "gap_eV": {"r²SCAN+rVV10": 1.28, "HSE06-D3(BJ)": 2.57}, "dipole_e_Å": 0.68, "other_bonds_since_the_reactants": "Zn115–O136 and Zn116–O130 formed"}, {"state": "the path's start", "is": "no minimum, but the point from which DFT's free relaxation began, as the potential's search placed it", "energy_eV": -0.33, "lengths_Å": {"O130–Zn115": 3.26, "H129–O123": 2.73, "H129–O136": 1.01, "O123–Zn115": 1.85}}, {"state": "the path's end", "is": "a minimum", "energy_eV": -2.01, "lengths_Å": {"O130–Zn115": 1.95, "H129–O123": 0.99, "H129–O136": 1.69, "O123–Zn115": 2.01}, "stiff_vibrations_per_cm": [1509, 1646, 3258], "bonded_neighbours_Å": {"Zn115": "O110 1.93, O107 1.94, O130 1.95, O123 2.01", "O123": "H129 0.99, Zn102 1.99, Zn115 2.01, Zn99 2.01", "H129": "O123 0.99", "O130": "C131 1.26, Zn115 1.95", "O136": "C134 1.23"}, "bader_charges_e": {"Zn115": 1.34, "O123": -1.29, "H129": 0.65, "O130": -1.24, "O136": -1.24, "sum over the atoms from the gas": 0.03}, "gap_eV": {"r²SCAN+rVV10": 1.29, "HSE06-D3(BJ)": 2.59}, "dipole_e_Å": 0.24, "other_bonds_since_the_reactants": "Zn116–C133 formed"}]}, "structures": {"about": "Positions in Å of the reacting groups and the atoms that hold them, with the vacuum along +z. The minima and saddles are r²SCAN+rVV10's. The slab is periodic in its plane, so two bonded atoms may be printed a cell apart.", "the path's start": "Zn99 -1.05 8.23 14.52; Zn102 -2.74 5.50 14.52; O107 -3.79 9.92 14.38; O110 -5.48 7.19 14.37; Zn115 -3.97 8.13 15.07; Zn116 -2.24 10.87 14.97; O123 -2.41 7.18 15.36; H129 -2.90 7.54 18.02; O130 -4.49 7.17 18.14; C131 -4.64 7.22 19.38; C132 -5.97 6.87 20.00; C133 -3.57 7.61 20.26; C134 -2.33 7.91 19.76; C135 -1.19 8.34 20.61; O136 -2.06 7.84 18.48; H137 -6.30 5.90 19.63; H138 -6.72 7.61 19.70; H139 -5.91 6.84 21.09; H140 -3.74 7.66 21.32; H141 -0.33 7.69 20.44; H142 -1.46 8.33 21.67; H143 -0.89 9.35 20.33", "the path's end": "Zn99 -1.02 8.31 14.35; Zn102 -2.77 5.45 14.46; O107 -3.74 9.93 14.33; O110 -5.48 7.19 14.38; Zn115 -4.15 8.28 15.26; Zn116 -2.35 10.86 15.41; O123 -2.44 7.23 15.28; H129 -2.21 7.36 16.23; O130 -4.49 8.83 17.09; C131 -4.13 9.96 17.53; C132 -5.17 10.85 18.12; C133 -2.77 10.43 17.48; C134 -1.65 9.50 17.72; C135 -0.41 10.13 18.27; O136 -1.70 8.28 17.56; H137 -6.13 10.35 18.12; H138 -5.24 11.75 17.49; H139 -4.89 11.17 19.13; H140 -2.63 11.39 17.96; H141 0.42 9.43 18.20; H142 -0.57 10.38 19.33; H143 -0.16 11.05 17.74"}, "run_times": ["search for a molecule's low forms with the learned potential OrbMol-v2 (15 atoms): 105 s on 8 vCPUs (AMD EPYC).", "search for the step's paths with the learned potential PET-MAD and D3(BJ) (143 atoms): 2,639 s on 16 vCPUs (AMD EPYC).", "r²SCAN+rVV10 relaxation, with the learned potential PET-MAD choosing the steps, 9 runs (128 to 143 atoms): 30 to 238 s each on 16 vCPUs (AMD EPYC).", "r²SCAN+rVV10 single point, with a search for lower electronic states, 11 runs (128 to 143 atoms): 71 to 122 s each on 16 vCPUs (AMD EPYC).", "r²SCAN+rVV10 relaxation of a molecule in the DFT code, with the learned potential PET-MAD choosing the steps (15 atoms): 26 s on 8 vCPUs (AMD EPYC).", "r²SCAN+rVV10 single point of a molecule in the DFT code, with a search for lower electronic states, 2 runs (15 atoms): 35 to 48 s each on 8 vCPUs (AMD EPYC).", "r²SCAN+rVV10 search for saddles and their ends in the DFT code, with the learned potential PET-MAD choosing the steps (143 atoms): 495 s on 16 vCPUs (AMD EPYC).", "rev-vdW-DF2 single point of a molecule in the DFT code, with a search for lower electronic states, 2 runs (15 atoms): 24 to 30 s each on 8 vCPUs (AMD EPYC).", "RPBE single point of a molecule in the DFT code, with a search for lower electronic states, 2 runs (15 atoms): 13 to 18 s each on 8 vCPUs (AMD EPYC).", "HSE06-D3(BJ) single point of a molecule in the DFT code, with a search for lower electronic states (15 atoms): 35 s on 8 vCPUs (AMD EPYC).", "ωB97M-V single point of a molecule in the DFT code, with a search for lower electronic states (15 atoms): 82 s on 8 vCPUs (AMD EPYC).", "rev-vdW-DF2 single point, with a search for lower electronic states, 3 runs (128 to 143 atoms): 40 to 66 s each on 16 vCPUs (AMD EPYC).", "RPBE single point, with a search for lower electronic states, 3 runs (128 to 143 atoms): 31 to 46 s each on 16 vCPUs (AMD EPYC).", "HSE06-D3(BJ) single point, with a search for lower electronic states (128 atoms): 14 s on one H100.", "ωB97M-V single point, with a search for lower electronic states, 2 runs (128 atoms): 30 s each on one H100.", "rev-vdW-DF2 single points on 2 structures in the DFT code, with a search for lower electronic states (143 atoms): 160 s on 16 vCPUs (AMD EPYC).", "RPBE single points on 2 structures in the DFT code, with a search for lower electronic states (143 atoms): 96 s on 16 vCPUs (AMD EPYC).", "HSE06-D3(BJ) single points on 2 structures in the DFT code, with a search for lower electronic states (143 atoms): 33 s on one H100.", "ωB97M-V single points on 2 structures in the DFT code, with a search for lower electronic states (143 atoms): 54 s on one H200.", "r²SCAN+rVV10 force constants by finite differences in the DFT code, 3 runs (128 to 143 atoms): 401 to 956 s each on 16 vCPUs (AMD EPYC).", "r²SCAN+rVV10 force constants by finite differences in the DFT code (15 atoms): 125 s on 8 vCPUs (AMD EPYC).", "search for low forms with the learned potential PET-MAD and D3(BJ), 3 runs (129 to 143 atoms): 1,166 to 3,302 s each on 16 vCPUs (AMD EPYC, Intel Xeon).", "search for low forms with the learned potential PET-MAD and D3(BJ), 2 runs (128 to 129 atoms): 1,570 to 2,413 s each on 32 vCPUs (AMD EPYC).", "HSE06-D3(BJ) single point, with a search for lower electronic states, 2 runs (128 to 143 atoms): 13 to 24 s each on one H200.", "ωB97M-V single point, with a search for lower electronic states (143 atoms): 35 s on one H200.", "r²SCAN+rVV10 relaxation of a molecule in the DFT code, with the learned potential OrbMol-v2 choosing the steps (15 atoms): 28 s on 16 vCPUs (AMD EPYC).", "HSE06-D3(BJ) single point of a molecule in the DFT code, with a search for lower electronic states (15 atoms): 13 s on one H200.", "ωB97M-V single point of a molecule in the DFT code, with a search for lower electronic states (15 atoms): 21 s on one H200."]}